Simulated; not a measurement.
{"formula": "CoF3", "space_group": "C2/m", "property": "magnetic ground state among collinear orders", "method": {"name": "r²SCAN+U+rVV10 (U = 2.3 eV on Co)", "program": "dft", "known_error": "On oxides and halides with a U in our tests, it told rightly whether a magnet has a net moment or is an antiferromagnet in 158 of 184, missed measured ordered moments by 0.3 μB on average, and gave an order to 10 of 11 that really have none. Its competing phases and elements may have used any of our builds. Put on one zero, their energies agreed within 0.13 meV per atom in nine of ten, but about one magnetic run in fifty ended in another state."}, "notes": ["The moments are spins alone, and a site's is that within a sphere whose radius is about 0.4 of its atom's shortest bond.", "A label such as F1 counts that element's sites, in the structure's order.", "In our tests on five chlorides and bromides, the gap in r²SCAN with a U was up to 1.5 eV too narrow. We have tested no fluoride, whose gap may be several eV too narrow."], "caution": "Some of these results are doubtful; see the notes after them.", "structure": {"cell": {"a": 5.005, "b": 9.286, "c": 4.602, "beta": 108.32}, "sites": [["Co", "4g", 0, 0.1583, 0], ["F", "4i", 0.2024, 0, 0.239], ["F", "8j", 0.2393, 0.1852, 0.7704]], "relaxed_in": "r²SCAN+U+rVV10 (U = 2.3 eV on Co)", "starting_structure": "a calculated one from the Open Quantum Materials Database"}, "values": {"magnetic_order": "antiferromagnetic", "kind_of_order_is_decided_in_this_method": true, "net_moment_μB_per_formula_unit": 0.0, "site_moments_μB": {"Co": [3.09, -3.09], "F1": [0.21, -0.21], "F2": [0.09, -0.09]}, "list_of_orders": [{"order": "the ground state's order (spins opposed in none of the Co–Co pairs at 2.94 Å, all at 3.03 Å and none at 4.60 Å)", "energy_meV_per_magnetic_atom": -13.9}, {"order": "spins opposed in none of the Co–Co pairs at 2.94 Å, all at 3.03 Å and all at 4.60 Å", "energy_meV_per_magnetic_atom": -13.7}, {"order": "spins opposed in none of the Co–Co pairs at 2.94 Å, none at 3.03 Å and all at 4.60 Å", "energy_meV_per_magnetic_atom": -1.0}, {"order": "spins opposed in all of the Co–Co pairs at 2.94 Å, all at 3.03 Å and none at 4.60 Å", "energy_meV_per_magnetic_atom": -0.9}, {"order": "parallel spins", "energy_meV_per_magnetic_atom": 0}]}, "ground_state": {"method": "r²SCAN+U+rVV10", "program": "dft", "energy_above_hull_meV_per_atom": 91}, "notes_on_the_results": {"notes": ["By their coarse meshes of k-points, the list's energies can be several meV off.", "The crystal lies 91 meV per atom above another structure of this formula, in space group C2/c.", "Spins are parallel out to 2.94 Å, and opposed in all of the Co–Co pairs at 3.03 Å. The spins form alternating (100) layers, 2.4 Å apart.", "This is the lowest state found from 18 collinear starts. The list's distances and energies, per Co, are from rougher runs with fewer k-points, on one structure close to the final one. With the two compared states relaxed and with the full k-points, this state lies 10.7 meV per Co below parallel spins. The list leaves out further states, from +12.1 up.", "The electrons with a U may settle in several states, and this is the lowest that a search found in this cell."]}}